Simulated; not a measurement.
{"formula": "YMg2CuAu4", "space_group": "R-3m", "property": "relaxed structure and formation energy", "method": {"name": "r²SCAN", "program": "our DFT code", "known_error": "On alloys and other crystals with few anions or none in our tests, it missed measured formation enthalpies by 0.05 eV per atom and volumes by 1.5% on average. Its competing phases and elements may have used any of our builds. Put on one zero, their energies agreed within 0.13 meV per atom in nine of ten, but about one magnetic run in fifty ended in another state."}, "notes": ["A learned potential took the relaxation's first steps, and DFT finished it. No distortion of lower symmetry was looked for, except any that an order of spins or orbitals brings, so the crystal may be unstable against one.", "The values with spin–orbit coupling rest on a further run, with no atom moved. All the others leave it out. In our tests on six compounds, our DFT code and VASP differed by 0.01 eV per atom on average in the coupling's effect on the formation energy.", "The hull is built from a list of measured and predicted phases of these elements, in the same method. Most of those were relaxed by a learned potential and then loosely by DFT, which in a few left the potential's cell as it was.", "In our tests the cohesive energies of 22 transition metals missed by 0.4 eV per atom on average, and a compound carries its elements' errors in proportion.", "The states at the Fermi level are averaged over about 0.1 eV.", "A label such as Au1 counts that element's sites, in the structure's order.", "The formation energy is relative to hcp Y (ferromagnetic in r²SCAN, unlike the real metal; the moments lower that metal by about 40 meV per Y atom), hcp Mg, fcc Cu and fcc Au.", "Our list of phases has no other structure of this formula, so none was compared."], "structure": {"cell": {"a": 4.519, "c": 25.188}, "sites": [["Y", "3a", 0, 0, 0], ["Mg", "6c", 0, 0, 0.2381], ["Cu", "3b", 0, 0, 0.5], ["Au", "6c", 0, 0, 0.128], ["Au", "6c", 0, 0, 0.3954]], "relaxed_in": "r²SCAN", "before_relaxation": {"source": "a calculated one from the Alexandria database", "space_group": "R-3m", "cell": {"a": 4.619, "c": 24.778}, "sites": [["Y", "3a", 0, 0, 0], ["Mg", "6c", 0, 0, 0.24], ["Cu", "3b", 0, 0, 0.5], ["Au", "6c", 0, 0, 0.1265], ["Au", "6c", 0, 0, 0.3926]]}}, "values": {"formation_energy_eV_per_atom": -0.554, "energy_above_hull_meV_per_atom": 96, "cohesive_energy_eV_per_atom": 3.7, "band_gap_eV": 0.0, "states_at_fermi_level_per_eV_per_atom": 0.36, "unenhanced_sommerfeld_coefficient_mJ_per_K2_per_mol_of_atoms": 0.86, "density_g_per_cm3": 11.06, "volume_Å3_per_atom": 18.56, "magnetic_order": "none", "formation_energy_with_spin_orbit_eV_per_atom": -0.567, "band_gap_with_spin_orbit_eV": 0.0, "states_at_fermi_level_with_spin_orbit_per_eV_per_atom": 0.36, "dimensions_of_bonding": 3, "is_polar": false, "nearest_neighbours_Å": {"Cu–Au": 2.63, "Mg–Au": 2.74, "Y–Au": 3.04}, "neighbours": {"Y": "8 Au (6 at 3.04 and 2 at 3.22 Å) and 6 Mg at 3.54 Å", "Mg": "7 Au (6 at 2.74 and 1 at 2.77 Å), 3 Cu at 3.17 Å and 3 Y at 3.54 Å", "Cu": "8 Au (2 at 2.63 and 6 at 2.79 Å) and 6 Mg at 3.17 Å", "Au1": "4 Mg (3 at 2.74 and 1 at 2.77 Å), 3 Cu at 2.79 Å, 3 Au at 3.09 Å and 1 Y at 3.22 Å", "Au2": "1 Cu at 2.63 Å, 3 Mg at 2.74 Å, 3 Y at 3.04 Å and 3 Au at 3.09 Å"}, "lowest_mixture_of_other_formulas": [{"formula": "MgAu", "space_group": "Pm-3m", "share_of_atoms": 0.5, "formation_energy_eV_per_atom": -0.61, "structure_is_from": "the Materials Project"}, {"formula": "YAu2", "space_group": "I4/mmm", "share_of_atoms": 0.375, "formation_energy_eV_per_atom": -0.919, "structure_is_from": "the Materials Project"}, {"formula": "Cu", "share_of_atoms": 0.125}], "energy_above_that_mixture_meV_per_atom": 96}, "notes_on_the_results": {"notes": ["No lower state came from starting with parallel spins."]}, "run_times": {"relaxation_and_ground_state": ["The learned potential PET-MAD, first guess at the structure, which DFT may not use (8 atoms): 10 s on 4 vCPUs (Intel Xeon).", "Our DFT code, r²SCAN single point, 5 runs (8 atoms): from 10 s (64 k-points, spin-polarised) to 24 s (722 k-points) on 4 vCPUs (Intel Xeon), summing to 76 s.", "Our DFT code, r²SCAN relaxation (8 atoms, 256 k-points, 6 steps): 27 s on 4 vCPUs (Intel Xeon).", "Our DFT code, r²SCAN single point with band energies (8 atoms, 392 k-points, bands at 180 k-points): 12 s on 16 vCPUs (Intel Xeon).", "Our DFT code, r²SCAN single point with density of states (8 atoms, 196 k-points, 1,568-point k-mesh for the density of states): 26 s on 4 vCPUs (Intel Xeon).", "Our DFT code, r²SCAN+SOC single point with density of states (8 atoms, 196 k-points, 1,568-point k-mesh for the density of states): 26 s on 16 vCPUs (Intel Xeon).", "Together these used 19 vCPU-minutes."]}}